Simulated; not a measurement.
{"formula": "Sc3AlTe6", "space_group": "Cmc2_1", "property": "refractive index and optical absorption", "method": {"name": "r²SCAN+rVV10 by independent particles, moved to HSE06's gap, without excitons, local fields, phonons or spin–orbit coupling", "program": "dft", "known_error": "In our tests on 54 crystals with direct gaps over 1.2 eV, it missed the refractive index measured below the gap by 3% on average, while Abbe numbers were about a quarter too high, and absorption near the edge was often only half the measured."}, "notes": ["If p, d or f levels of Te form a band edge, spin–orbit coupling mixes them, which can brighten a weak or forbidden transition, though not one that parity forbids, and can shrink the spread between polarisations.", "The onsets share the error of HSE06's gap. In our tests on 150 semiconductors to which it gave 1 to 4 eV, HSE06 missed the measured gap by 0.3 eV on average, and was up to about 1 eV too narrow in ionic ones.", "Coordinates of k are in the reciprocal axes of the conventional cell.", "The remaining notes are on the crystal's structure and ground state.", "Without spin–orbit coupling, a narrow gap in r²SCAN+rVV10 of a compound of Sb, Te, Hg or Tl can be too wide as well as too narrow."], "caution": "Some of these results are doubtful; see the notes after them.", "values": {"refractive_index_at_long_wavelengths": 3.21, "electronic_permittivity": 10.3, "refractive_index_at_589_nm": 3.93, "refractive_index_at_589_nm_by_polarisation": {"along a": 3.96, "along b": 3.81, "along c": 4.01}, "birefringence_at_long_wavelengths": 0.082, "birefringence_at_589_nm": 0.196, "abbe_number": null, "onset_of_direct_absorption_at_1_per_μm_eV": 1.62, "onset_above_band_gap_eV": 0.25, "onset_of_direct_absorption_at_10_per_μm_eV": 2.2, "direct_absorption_at_589_nm_per_μm": 8.1, "efficiency_of_an_ideal_solar_cell_0.5_μm_thick_by_direct_absorption_percent": 26.0}, "structure": {"cell": {"a": 11.592, "b": 14.324, "c": 6.958}, "sites": [["Sc", "4a", 0, 0.0934, 0], ["Sc", "8b", 0.1811, 0.4038, 0.1081], ["Al", "4a", 0, 0.2921, 0.6408], ["Te", "4a", 0, 0.2798, 0.2681], ["Te", "4a", 0, 0.4605, 0.7932], ["Te", "8b", 0.1644, 0.0384, 0.3017], ["Te", "8b", 0.1728, 0.2245, 0.8347]], "relaxed_in": "r²SCAN+rVV10", "starting_structure": "a calculated one from the Alexandria database"}, "ground_state": {"method": "r²SCAN+rVV10", "program": "dft", "energy_above_hull_meV_per_atom": 104, "magnetic_order": "none"}, "notes_on_the_results": {"notes": ["Every transition is moved up by 0.45 eV, which makes the least direct gap 1.37 eV, as in HSE06. That is also its band gap.", "The transition across r²SCAN+rVV10's least direct gap, at the zone-boundary point k = (0, 1, 0), is forbidden or nearly so: its Kane energy 2|p|²/m is under 0.01 eV. The first transition at that point whose mean Kane energy is 1 eV or more lies 1.07 eV higher.", "Some polarisation reaches 1 per μm at 1.52 eV, and at 1.69 eV all of them do, a spread of 0.17 eV. By axis, it is first reached at 1.52 eV along a, 1.69 eV along b and 1.68 eV along c.", "Up to 8 eV, the mean ε₂, smoothed by 0.1 eV, has a peak of 13 at 3.7 eV.", "Light of 589 nm lies above the direct gap, so the index there is the real part of a complex one, which we haven't tested and which can change fast with the wavelength. The mean index rises by 0.2884 from 656 to 486 nm, for an Abbe number of 10.2, which doesn't count, since the crystal absorbs at or near those wavelengths.", "Sunlight (AM1.5G) offers 34.1 mA/cm² above the band gap of 1.37 eV, of which a film 500 nm thick on a mirror, with no reflection at its front, absorbs 26.5. With only the radiative loss of a perfect absorber with that gap, a film's efficiency would be 26.0%.", "Spin–orbit coupling, which is left out, narrows the least direct gap by 0.10 eV, and may move the onsets by as much."]}, "run_times": {"this_property": ["HSE06 single point with band energies (20 atoms, 36 k-points, bands at 7 k-points): 2.0 min on 32 vCPUs (Intel Xeon).", "r²SCAN+rVV10 single point with independent-particle optics (20 atoms, 54 k-points, 264 bands, k·p interpolation between the k-points): 78 s on 16 vCPUs (Intel Xeon).", "r²SCAN+rVV10 single point with independent-particle optics (20 atoms, 54 k-points, 1 k-point for the optics, 62 empty bands): 48 s on 16 vCPUs (Intel Xeon).", "Together these used 97 vCPU-minutes."]}}